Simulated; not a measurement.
{"formula": "BaTaF7", "space_group": "P2_1/m", "property": "Bader charges", "method": {"name": "r²SCAN, with Bader's analysis of the density", "program": "our DFT code", "known_error": "In our tests on over 100 crystals, our DFT code's and VASP's mean charges of an element differed by 0.01 e in the median, and by about 0.3 e at most, in perchlorates, where our DFT code's match a calculation with all the electrons."}, "notes": ["Sites are numbered by element in the order of the structure's list, and are given only where an element's atoms differ by 0.05 e or more.", "A Bader charge is not an oxidation state: in a salt it's usually smaller, and in an alloy it also counts how the atoms share the space.", "Our own script averages the atoms' charges, and gives any maximum of the density on a bond between two like atoms of a non-metal or metalloid to those atoms.", "The values leave out spin–orbit coupling.", "The remaining notes are on the crystal's structure and ground state.", "The gap of a halide in r²SCAN is typically 25 to 35% too narrow, by our tests."], "caution": "The crystal's structure or ground state is in some doubt; see the notes after the results.", "values": {"mean_charges_e": {"Ba": 1.79, "Ta": 3.29, "F": -0.73}, "charges_of_unlike_sites_e": {"F1": -0.71, "F2": -0.74, "F3": -0.72, "F4": -0.75, "F5": -0.7}, "mean_basin_volumes_Å3": {"Ba": 23.4, "Ta": 8.6, "F": 14.1}}, "structure": {"cell": {"a": 4.991, "b": 7.509, "c": 7.006, "beta": 94.13}, "sites": [["Ba", "2e", 0.0342, 0.25, 0.3112], ["Ta", "2e", 0.4571, 0.25, 0.7823], ["F", "2e", 0.1585, 0.25, 0.9423], ["F", "2e", 0.5811, 0.25, 0.5185], ["F", "2e", 0.6251, 0.25, 0.0443], ["F", "4f", 0.1986, 0.0798, 0.6463], ["F", "4f", 0.332, 0.5363, 0.2107]], "relaxed_in": "r²SCAN", "starting_structure": "a guess, made by putting other elements into another crystal's structure, and relaxing or resizing it with learned potentials"}, "ground_state": {"method": "r²SCAN", "program": "our DFT code", "energy_above_hull_meV_per_atom": 7, "magnetic_order": "none"}, "notes_on_the_results": {"notes": ["The remaining notes are on the crystal's structure and ground state.", "The crystal lies 7 meV per atom above another structure of this formula, one from the Materials Project in space group Pa-3."]}, "run_times": {"this_property": ["Our DFT code, r²SCAN single point with Bader charges (18 atoms, 160 k-points): 9 s on 16 vCPUs (AMD EPYC)."]}}